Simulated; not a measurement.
{"molecule": "InH3(OH2)", "what": "The cross section and rate for the ionisation of aquatrihydridoindium by electrons, with its polarisability, in the gas", "formula": "H5InO", "ligands": {"OH2": "aqua"}, "about": "Each species is calculated as one molecule in vacuum, in its lowest form found. Molecules are chosen to fill series, and some have never been made.", "series": ["The ions of MH3(OH2), in the gas", "The ions of In(OH2)X3, in the gas", "The ions of InH3L (L neutral), in the gas", "The ions of InHₙ(OH2), in the gas"], "method": {"structure": "The lowest form found of the neutral, a singlet, from starts that the learned potential OrbMol-v2 proposed. It was relaxed in ωB97X-D3(BJ), in PySCF.", "cross_section": "The binary-encounter-Bethe (BEB) model of Kim and Rudd (Phys. Rev. A 50, 3954), a formula with no fitted constant, on the binding and kinetic energies of Hartree–Fock orbitals from PySCF 2.15.1. Those are in def2-TZVP. The level with the largest share (100%) of the orbital that ωB97X-D3(BJ)'s ion lacks is moved to ωB97M-V's vertical ionisation energy, as is any that lies above that, and the others keep Hartree–Fock's energies, which are often too deep. The rates depend strongly on those levels, so they're rougher than the peak. It's the total over all the ions that a collision gives, but leaves out excitation followed by autoionisation. Orbitals of like energies are listed together. Atoms beyond Ne have that basis uncontracted, and SBKJC core potentials, after Huo and Kim (Chem. Phys. Lett. 319, 576). Ionisation from those cores is left out.", "on_G₀W₀'s_levels": "The same sum, on ωB97X-D3(BJ)'s orbitals in that basis, with their binding energies from PySCF's G₀W₀ (density-fitted, by analytic continuation), and with no level moved. Each estimates a band of the photoelectron spectrum, without spin–orbit coupling, though beyond about 20 eV a real band often breaks up into satellites. Levels that DFT puts deeper than 40 eV only keep DFT's energies, and are marked so. A level's make-up is Löwdin's, in the free atoms' orbitals.", "dipole_and_polarisability": "ωB97M-V without its VV10 term, in PySCF, with all electrons in x2c-TZVPPall and diffuse functions. The polarisability is the electronic part alone, from the dipole in small static fields."}, "checks_against_measurements": ["On 13 measured peak cross sections of main-group molecules (etchants, CO2 and halides of Si, Ga, Ge and Sn), BEB on Hartree–Fock's levels is off by a mean of 1.54 Å² (20.6%), and it misses the limits that were set beforehand (20% in values, 50% in their differences, and 85% of those with the right sign). Its mean signed error is -9.8%, and its largest is 3.71 Å². Its differences between related molecules are 38% off, and 10 of the 11 that are clearly not zero have the right sign. On those 13, BEB on G₀W₀'s levels is off by 22.7%, and misses the limits too. On 7 more (alcohols, oxides of nitrogen and C2H2), which are too few to judge, the two are off by 12.5% and 20.6%, or 16.1% and 19.5% with a rough value for SiMe4.", "The rates, and the cross sections away from the peak, aren't checked.", "On 240 measured photoelectron bands up to 20 eV, of 50 small closed-shell molecules with no metal (matched in order), G₀W₀ is off by a mean of 0.24 eV (1.6%) and at most 1.0 eV, which passes the limit of 3% that was set beforehand. On 58 measured first bands of closed shells, many with heavy atoms, G₀W₀ is off by a mean of 0.15 eV (1.3%) and at most 0.5 eV, which passes the limit of 3% that was set beforehand. Radicals' aren't checked.", "On 16 measured polarisabilities (of hydrides, halides, three metallocenes and OsO4), ωB97M-V is off by a mean of 0.31 Å³ (3.6%), which passes the limit of 6% that was set beforehand, as do its trends. It had no case like this one, so this counts as unchecked."], "vertical_ionisation_energy_eV": {"ωB97M-V": 9.99, "PBE0-D3(BJ)": 9.73, "r²SCAN-D4": 9.62, "B2GP-PLYP-D3(BJ)": 9.85, "CCSD(T)": 9.96}, "Hartree–Fock_orbitals_[binding_eV,kinetic_eV,electrons]": [[10.5, 18.3, 4, "moved to the ionisation energy"], [13.9, 27.2, 2], [16.3, 54.5, 2], [18.1, 54.3, 2], [21.4, 49.3, 2], [27.2, 121.3, 10], [38.6, 71.5, 2], [96.6, 89.6, 6], [143.9, 59.7, 2], [561.4, 794.4, 2]], "BEB_cross_section_Å²": {"10 eV": 0.00477, "12 eV": 0.73, "15 eV": 1.79, "20 eV": 3.41, "30 eV": 5.57, "50 eV": 7.41, "70 eV": 7.82, "100 eV": 7.63, "200 eV": 6.24, "500 eV": 3.84, "1000 eV": 2.39}, "its_peak": {"eV": 74, "Å²": 7.82}, "BEB_rate_coefficient_for_Maxwellian_electrons_m³_per_s": {"kT = 2 eV": {"value": 3.2e-16, "with_the_methods'_highest_and_lowest_ionisation_energies": [3.2e-16, 4e-16]}, "kT = 3 eV": {"value": 2.3e-15, "with_the_methods'_highest_and_lowest_ionisation_energies": [2.3e-15, 2.7e-15]}, "kT = 5 eV": {"value": 1.3e-14, "with_the_methods'_highest_and_lowest_ionisation_energies": [1.3e-14, 1.5e-14]}, "kT = 10 eV": {"value": 6e-14, "with_the_methods'_highest_and_lowest_ionisation_energies": [6e-14, 6.4e-14]}}, "on_G₀W₀'s_levels": {"G₀W₀_levels_[binding_eV,kinetic_eV,electrons,make-up]": [[10.1, 19.3, 4, "66% H 1s, 29% In 5p"], [13.1, 43.6, 2, "49% O 2p, 26% H 1s"], [14.8, 45.6, 2, "60% O 2p"], [16.7, 49.8, 2, "68% O 2p"], [20.4, 50.6, 2, "70% O 2p, 28% H 1s"], [23.9, 119.7, 10, "99% In 4d"], [34.0, 71.9, 2, "70% O 2s, 25% H 1s"], [84.4, 89.9, 6, "100% In 4p", "DFT's"], [127.5, 60.5, 2, "99% In 4s", "DFT's"], [524.8, 793.8, 2, "100% O 1s", "DFT's"]], "BEB_cross_section_Å²": {"12 eV": 0.649, "15 eV": 1.71, "20 eV": 3.42, "30 eV": 5.8, "50 eV": 7.83, "70 eV": 8.29, "100 eV": 8.15, "200 eV": 6.72, "500 eV": 4.14, "1000 eV": 2.58}, "its_peak": {"eV": 76, "Å²": 8.31}, "BEB_rate_coefficient_for_Maxwellian_electrons_m³_per_s": {"kT = 2 eV": 2.9e-16, "kT = 3 eV": 2.2e-15, "kT = 5 eV": 1.3e-14, "kT = 10 eV": 6.1e-14}, "agreement": "Its first level, at 10.08 eV, is within 1% of ωB97M-V's vertical ionisation energy without its spin–orbit shift. Its peak is 6% above that on Hartree–Fock's levels, and its rate at kT = 3 eV is 4% below theirs."}, "in_ωB97M-V": {"dipole_moment_D": 3.46, "mean_polarisability_Å³": 7.51}, "atoms_in_ωB97X-D3(BJ)_Å": "In 0.000 0.000 0.000; H -0.792 -0.945 -1.200; H 1.667 -0.291 0.368; H -0.934 0.950 1.107; O 0.557 1.957 -1.330; H 0.158 2.744 -0.943; H 1.509 2.099 -1.324", "run_times": ["ωB97X-D3(BJ) relaxations of a neutral species, with its vibrations, and its single points in four functionals and with spin–orbit coupling, and its ions at that structure, its Hartree–Fock orbitals and its dipole in small fields, in PySCF (7 atoms): 225 s on 4 vCPUs (Intel Xeon).", "ωB97X-D3(BJ) single points of a neutral and its cation, with the neutral's Hartree–Fock orbitals and G0W0 levels, in PySCF (7 atoms): 11 s on 4 vCPUs (AMD EPYC)."]}